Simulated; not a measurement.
{"formula": "MnPd2Au5", "space_group": "Pbam", "property": "Mössbauer parameters", "of": {"nucleus": "197Au"}, "method": {"name": "r²SCAN", "program": "dft", "known_error": "Those of linear gold(I) were 11 to 38% too small, and those of square-planar gold(III) up to 1.9 mm/s off, most of all where the measured one is near zero. These runs use the DFT code's usual PAW data, as the ground state did."}, "notes": ["The hyperfine field rests on the calculated magnetic order, leaves out its orbital and dipolar parts, which can be as large, and isn't given as a value. It has hardly been tested at this nucleus, and may be several times off.", "Spin–orbit coupling is left out, which can move the gradients at and beside Au. In our tests it moved some heavy elements' by next to nothing, and Bi's in Bi₂Se₃ by over half.", "The gradients are those of the magnetic state, whose order, uneven filling of the orbitals or slight distortion can give a site a gradient or an asymmetry that the structure's symmetry forbids.", "Where the asymmetry is near 1, the signs and Vzz's axis say little.", "The remaining notes are on the crystal's structure and ground state.", "r²SCAN can give a metal moments that are too large, or that the real one lacks, and can choose the wrong order."], "structure": {"cell": {"a": 5.734, "b": 11.454, "c": 4.033}, "sites": [["Mn", "2a", 0, 0, 0], ["Pd", "4h", 0.2488, 0.1221, 0.5], ["Au", "2c", 0, 0.5, 0], ["Au", "4g", 0.0034, 0.2451, 0], ["Au", "4h", 0.2463, 0.8772, 0.5]], "relaxed_in": "r²SCAN", "starting_structure": "a calculated one from the Open Quantum Materials Database"}, "values": {"sites": {"Au1": {"isomer_shift_mm_per_s": null, "quadrupole_splitting_mm_per_s": 1.06, "Vzz_1e21_V_per_m2": 9.23, "asymmetry": 0.74, "Vzz_axis": "at 72° to its shortest bond (to Pd)", "contact_hyperfine_field_T": null}, "Au2": {"isomer_shift_mm_per_s": null, "quadrupole_splitting_mm_per_s": 0.66, "Vzz_1e21_V_per_m2": 6.23, "asymmetry": 0.06, "Vzz_axis": "at 19° to its shortest bond (to Mn)", "contact_hyperfine_field_T": null}, "Au3": {"isomer_shift_mm_per_s": null, "quadrupole_splitting_mm_per_s": 0.85, "Vzz_1e21_V_per_m2": 7.05, "asymmetry": 0.92, "Vzz_axis": "along c", "contact_hyperfine_field_T": null}}}, "ground_state": {"method": "r²SCAN", "program": "dft", "energy_above_hull_meV_per_atom": 0, "magnetic_order": "antiferromagnetic"}, "notes_on_the_results": {"notes": ["The parameters are for atoms at rest. Velocities are for the γ ray of 77.3 keV. The splitting has the sign of eQVzz, for the ground level's tabulated quadrupole moment Q of +547 mb (Stone, IAEA, INDC(NDS)-0833, 2021). A site's number counts its element's sites in the structure's order.", "At Au1 the isomer shift comes out as +0.93 mm/s.", "At Au1 the calculation gives a contact hyperfine field of size 20.6 T.", "At Au2 the isomer shift comes out as +0.43 mm/s.", "At Au2 the calculation gives a contact hyperfine field of size 10.5 T.", "At Au3 the isomer shift comes out as +0.77 mm/s.", "At Au3 the calculation gives a contact hyperfine field of size 53.3 T.", "By Löwdin's projections in the DFT code, Au1's d orbitals hold 9.75 electrons, and dxy + dx²−y² − (dxz + dyz)/2 − dz² is +0.02, with z along the axis of Vzz; Au2's d orbitals hold 9.76 electrons, and dxy + dx²−y² − (dxz + dyz)/2 − dz² is +0.01, with z along the axis of Vzz; Au3's d orbitals hold 9.74 electrons, and dxy + dx²−y² − (dxz + dyz)/2 − dz² is +0.01, with z along the axis of Vzz. These counts move charge from anions to cations, so they compare only between sites with like neighbours, and to about 0.03 electron. A positive imbalance makes Vzz more positive, but uneven p orbitals, which aren't counted, often outweigh it.", "The isomer shift is against a source in Pt, from the density at the nucleus by a straight line that is fitted to the measured shifts of 12 sites. It misses those by nearly a fifth of their range, so the shift isn't given as a value."]}, "run_times": {"this_property": ["r²SCAN single point with electric field gradients (16 atoms, 704 k-points, spin-polarised): 4.7 min on 16 vCPUs (Intel Xeon).", "r²SCAN single point with electric field gradients on a coarser k-mesh as a check (16 atoms, 324 k-points, spin-polarised): 2.9 min on 16 vCPUs (Intel Xeon).", "r²SCAN single point (16 atoms, 324 k-points, spin-polarised): 2.0 min on 16 vCPUs (Intel Xeon).", "Together these used 2.6 vCPU-hours."]}}